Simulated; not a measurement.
{"formula": "C3HF6KO4S2", "space_group": "C2/c", "property": "Bader charges", "method": {"name": "r²SCAN+rVV10, with Bader's analysis of the density", "program": "our DFT code", "known_error": "In our tests on over 100 crystals, our DFT code's and VASP's mean charges of an element differed by 0.01 e in the median, and by about 0.3 e at most, in perchlorates, where our DFT code's match a calculation with all the electrons."}, "notes": ["Sites are numbered by element in the order of the structure's list, and are given only where an element's atoms differ by 0.05 e or more.", "A Bader charge is not an oxidation state: in a salt it's usually smaller, and in an alloy it also counts how the atoms share the space.", "Our own script averages the atoms' charges, and gives any maximum of the density on a bond between two like atoms of a non-metal or metalloid to those atoms.", "The remaining notes are on the crystal's structure and ground state.", "The gap in r²SCAN+rVV10 is typically 20 to 30% too narrow, by our tests."], "caution": "The crystal's structure or ground state is in some doubt; see the notes after the results.", "structure": {"cell": {"a": 24.645, "b": 5.104, "c": 15.956, "beta": 118.09}, "sites": [["K", "8f", 0.0309, 0.0026, 0.3934], ["H", "8f", 0.1108, 0.2015, 0.705], ["C", "8f", 0.097, 0.405, 0.694], ["C", "8f", 0.1664, 0.2811, 0.1233], ["C", "8f", 0.1778, 0.4252, 0.3811], ["O", "8f", 0.0502, 0.2375, 0.0622], ["O", "8f", 0.0769, 0.1708, 0.2649], ["O", "8f", 0.0685, 0.3991, 0.8301], ["O", "8f", 0.0906, 0.3432, 0.5328], ["S", "8f", 0.0935, 0.4533, 0.0974], ["S", "8f", 0.0963, 0.4422, 0.2857], ["F", "8f", 0.1618, 0.1945, 0.0409], ["F", "8f", 0.1804, 0.3036, 0.4568], ["F", "8f", 0.1754, 0.0751, 0.1797], ["F", "8f", 0.2123, 0.2954, 0.3515], ["F", "8f", 0.1998, 0.3323, 0.9051], ["F", "8f", 0.2143, 0.4408, 0.1639]], "relaxed_in": "r²SCAN+rVV10", "starting_structure": "a measured one from the Crystallography Open Database"}, "values": {"mean_charges_e": {"K": 0.91, "H": 0.17, "C": 1.03, "O": -1.39, "S": 2.69, "F": -0.67}, "charges_of_unlike_sites_e": {"C1": -0.63, "C2": 1.85, "C3": 1.86}, "mean_basin_volumes_Å3": {"K": 20.0, "H": 5.0, "C": 6.9, "O": 17.4, "S": 6.8, "F": 15.1}}, "ground_state": {"method": "r²SCAN+rVV10", "program": "our DFT code", "energy_above_hull_meV_per_atom": 313, "magnetic_order": "none"}, "notes_on_the_results": {"notes": ["The remaining notes are on the crystal's structure and ground state.", "The crystal's relaxation moved far from the starting structure.", "Its volume ends 7% smaller than in the measured structure from which it began. The calculation leaves out thermal and zero-point expansion."]}, "run_times": {"this_property": ["Our DFT code, r²SCAN+rVV10 single point with Bader charges (68 atoms, 54 k-points): 80 s on 16 vCPUs (AMD EPYC)."]}}